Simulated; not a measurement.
{"formula": "RbAlF4", "space_group": "I4/mcm", "property": "effective masses", "method": {"name": "r²SCAN without spin–orbit coupling or phonons, as the bare bands' conductivity masses, averaged over each edge's carriers at 300 K", "program": "The DFT code and BoltzTraP2 26.3.1", "known_error": "We have no test on bands as narrow as its holes', whose masses depend strongly on the functional, and whose real carriers often hop as small polarons, while in our tests the electrons' masses of 12 semiconductors were 8% off HSE06's."}, "notes": ["A carrier's mass is the harmonic mean over directions.", "The distance to the next band is the least at one k-point, among the states within 0.1 eV of the edge.", "A density-of-states mass gives the effective density of states at 300 K, and can lie under the conductivity mass where a band isn't parabolic.", "Values are capped at 50 mₑ. A heavier mass is only rough, and the interpolation's noise can make it far too light.", "Coordinates of k are in the reciprocal axes of the conventional cell.", "The remaining notes are on the crystal's structure and ground state.", "A real form can lie above another if it is made at high pressure or temperature. DFT can also misrank two forms, as r²SCAN puts rutile above anatase, and hcp Co above bcc.", "The gap of a halide in r²SCAN is typically 25 to 35% too narrow, by our tests."], "caution": "Some of these results are doubtful; see the notes after them.", "values": {"electron_mass_mₑ": 0.52, "electron_masses_by_direction_mₑ": {"in the ab plane": 0.51, "along c": 0.53}, "electron_density_of_states_mass_mₑ": 0.51, "effective_density_of_conduction_states_at_300_K_per_cm3": 9.2e+18, "conduction_bottom_at": "Γ", "distance_to_the_next_conduction_band_eV": 2.03, "hole_mass_mₑ": 36, "hole_masses_by_direction_mₑ": {"in the ab plane": 30, "along c": "over 50"}, "hole_density_of_states_mass_mₑ": 21, "effective_density_of_valence_states_at_300_K_per_cm3": 2.5e+21, "valence_top_at": "zone-boundary point k = (0, 0, 1)", "distance_to_the_next_valence_band_eV": 0.0}, "structure": {"cell": {"a": 11.682, "c": 12.531}, "sites": [["Rb", "4a", 0, 0, 0.25], ["Rb", "16l", 0.1595, 0.6595, 0.1864], ["Al", "4d", 0, 0.5, 0], ["Al", "16k", 0.0767, 0.2077, 0], ["F", "8g", 0, 0.5, 0.1395], ["F", "8h", 0.2808, 0.7808, 0], ["F", "16k", 0.0013, 0.6558, 0], ["F", "16k", 0.0665, 0.8578, 0], ["F", "32m", 0.0795, 0.2091, 0.1404]], "relaxed_in": "r²SCAN", "starting_structure": "a measured one from the Crystallography Open Database"}, "ground_state": {"method": "r²SCAN", "program": "dft", "energy_above_hull_meV_per_atom": 6, "magnetic_order": "none"}, "notes_on_the_results": {"notes": ["Holes, whose edge lies at the zone-boundary point k = (0, 0, 1): 29.5 mₑ in the ab plane and 66 along c, with a harmonic mean of 36.2. Their density-of-states mass, with all bands and valleys, is 21.3 mₑ. Two bands meet at the edge, to within 5 meV.", "A check of the slopes at some points suggests that the interpolation makes the holes about 8% too heavy.", "The remaining notes are on the crystal's structure and ground state.", "The crystal's relaxation began in space group I-4c2 with 60 atoms in the primitive cell, and ended within 0.03 Å of the higher symmetry of space group I4/mcm.", "The crystal lies 6 meV per atom above another structure of this formula, a measured one (COD 1000455) in space group P4/mbm."]}, "run_times": {"this_property": ["r²SCAN single point with band energies, 5 runs (60 atoms, 16 k-points): from 20 s (bands at 13 k-points) to 3.6 min (bands at 320 k-points) on 16 vCPUs (Intel Xeon), summing to 8.9 min.", "BoltzTraP2, band interpolation and Boltzmann transport (60 atoms, 29 bands, 103 irreducible k-points): 6 s on 4 vCPUs (AMD EPYC).", "Together these used 2.4 vCPU-hours."]}}